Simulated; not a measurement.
{"formula": "ZrSe3", "space_group": "P2_1/m", "property": "self-trapping of a carrier as a small polaron", "of": {"carrier": "electron"}, "method": {"name": "r²SCAN+rVV10 supercell at one k-point, searched from several distortions in PBEsol, with the carrier's self-interaction avoided by taking its energy from an orbital of the distorted, neutral cell and its forces from a run with a twentieth of it", "program": "VASP 6.6.1, with our DFT code for the permittivities", "known_error": "In 34 cases in oxides and halides, of which only three were free holes, it agreed with measurement on whether a carrier traps itself."}, "notes": ["A starting distortion around a single atom was calculated for Zr, and for no other element."], "caution": "The crystal's structure or ground state is in some doubt; see the notes after the results.", "values": {"trapping_energy_eV": 0.0}, "structure": {"cell": {"a": 5.438, "b": 3.762, "c": 9.494, "beta": 97.56}, "sites": [["Zr", "2e", 0.2144, 0.25, 0.3435], ["Se", "2e", 0.0446, 0.25, 0.8267], ["Se", "2e", 0.6141, 0.25, 0.8326], ["Se", "2e", 0.737, 0.25, 0.4456]], "relaxed_in": "r²SCAN+rVV10", "starting_structure": "a measured one from the Crystallography Open Database"}, "ground_state": {"method": "r²SCAN+rVV10", "program": "our DFT code", "energy_above_hull_meV_per_atom": 0, "magnetic_order": "none"}, "notes_on_the_results": {"notes": ["The supercell has 48 atoms, and its images lie 10.3 Å apart. In that cell, at one mean-value k-point, away from Γ, VASP relaxed two starting distortions with PBEsol, in which none bound the electron, and then the likeliest of them with r²SCAN+rVV10. In r²SCAN+rVV10, at that k-point, the undistorted cell's lowest empty orbital is 81% on Se and 19% on Zr, counting only what lies within spheres about the atoms, which would miss much of it if it is s-like.", "No self-trapped electron was found. From the likeliest starting structure it spread too far to count as localised in both functionals, even when the forces that it exerts on the atoms were artificially increased. So the trapping energy is given as 0. A large polaron, wider than the cell, isn't ruled out.", "The remaining notes are on the crystal's structure and ground state.", "At its size, the gap in r²SCAN+rVV10 is typically 20 to 40% too narrow, by our tests, and can be under half the real one."]}, "run_times": {"this_property": ["Our DFT code, r²SCAN single point, 2 runs (8 atoms): 15 s (48 k-points) and 20 s (210 k-points) on 4 vCPUs (Intel Xeon).", "Our DFT code, r²SCAN single point with band energies (8 atoms, 120 k-points, bands at 191 k-points): 21 s on 16 vCPUs (Intel Xeon).", "Our DFT code, r²SCAN single point with band energies, 3 runs (8 atoms, 120 k-points): from 11 s (bands at 11 k-points) to 17 s (bands at 29 k-points) on 4 vCPUs (Intel Xeon), summing to 42 s.", "Our DFT code, r²SCAN DFPT Γ-point phonons, permittivity and Born charges with their ground state (8 atoms, 120 k-points, 480-point k-mesh for the density and further k-points of its own for the field's response): 7.6 min on 16 vCPUs (Intel Xeon).", "pydefect, finite-size charge corrections: 3 s on 4 vCPUs (AMD EPYC)."]}}